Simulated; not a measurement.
{"formula": "Ba6Sc2W3O18", "space_group": "R-3m", "property": "band gap under pressure", "method": {"name": "r²SCAN, from cells of slightly less and more volume with the shape and atoms relaxed, at 0 K", "program": "dft", "known_error": "In our tests of r²SCAN on nine mostly stiff crystals without moments, the gap's dE/d ln V was on average 1.0 eV from the measured one and its dE/dP 7 meV per GPa, though a soft crystal's error per GPa can be many times that."}, "notes": ["The slopes leave out spin–orbit coupling, which can change them.", "The remaining notes are on the crystal's structure and ground state.", "In a wide-gap oxide of Ti, V, Nb, Ta, Mo or W, the gap in r²SCAN is typically 0 to 15% below the measured edge of absorption, by our tests."], "caution": "Some of these results are doubtful; see the notes after them.", "structure": {"cell": {"a": 5.783, "c": 42.247}, "sites": [["Ba", "6c", 0, 0, 0.0858], ["Ba", "6c", 0, 0, 0.1883], ["Ba", "6c", 0, 0, 0.3627], ["Sc", "6c", 0, 0, 0.2752], ["W", "3a", 0, 0, 0], ["W", "6c", 0, 0, 0.4477], ["O", "18h", 0.1581, 0.8419, 0.9738], ["O", "18h", 0.1593, 0.8407, 0.4169], ["O", "18h", 0.1588, 0.8412, 0.5309]], "relaxed_in": "r²SCAN", "starting_structure": "a guess, made by putting other elements into another crystal's structure, and relaxing or resizing it with learned potentials"}, "values": {"gap_slope_with_pressure_meV_per_GPa": -2.0, "gap_slope_with_log_volume_eV": 0.24, "least_direct_gap_slope_with_log_volume_eV": 0.34, "hydrostatic_bulk_modulus_GPa": 125}, "ground_state": {"method": "r²SCAN", "program": "dft", "energy_above_hull_meV_per_atom": 0, "band_gap_eV": 3.14, "band_gap_with_spin_orbit_eV": 3.06, "magnetic_order": "none"}, "notes_on_the_results": {"notes": ["With 2% less and more volume (steps of 0.02 in ln V), and the shape and atoms relaxed, the pressure changes by +2.64 and −2.37 GPa, which is a bulk modulus of 125 GPa. Each 1% of volume changes a by 0.29% and c by 0.42%.", "The r²SCAN gap changes by −5 meV when squeezed and by +5 meV when stretched, so dE/d ln V is 0.24 eV and dE/dP is −2.0 meV per GPa.", "The least direct gap changes by −7 meV when squeezed and by +6 meV when stretched, so its dE/d ln V is 0.34 eV and its dE/dP is −2.7 meV per GPa.", "A slope of under 1 eV in the volume is within the method's error, so even its sign is unsure."]}, "run_times": {"this_property": ["r²SCAN relaxation in a fixed cell, 5 runs (29 atoms, 100 k-points): from 14 s (4 steps) to 26 s (7 steps) on 16 vCPUs (AMD EPYC), summing to 99 s.", "r²SCAN single point with band energies, 3 runs (29 atoms, 32 k-points, bands at 16 k-points): 8 s each on 16 vCPUs (AMD EPYC), summing to 24 s.", "Together these used 33 vCPU-minutes."]}}